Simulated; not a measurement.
{"formula": "SbTe3", "space_group": "Pmmm", "property": "plasma frequency and Fermi velocity", "method": {"name": "r²SCAN+rVV10", "program": "The DFT code and BoltzTraP2 26.3.1", "known_error": "In our tests on 28 metals, its plasma frequencies missed the measured ones by 13% in the median and were mostly too high, most of all in the magnets Fe and FeSn, at 1.7 and 2.6 times the measured."}, "notes": ["BoltzTraP2 interpolated the bands from 9347 irreducible k-points. The sums over the Fermi surface are at 300 K, without spin–orbit coupling. The plasma frequency is Drude's, unscreened. All electrons are taken to have one mean free path λ, which isn't calculated. Correlations that make electrons heavier are left out."], "structure": {"cell": {"a": 3.065, "b": 4.308, "c": 9.506}, "sites": [["Sb", "1a", 0, 0, 0], ["Te", "1c", 0, 0, 0.5], ["Te", "2r", 0, 0.5, 0.233]], "relaxed_in": "r²SCAN+rVV10", "starting_structure": "a calculated one from the Alexandria database"}, "values": {"plasma_frequency_eV": 8.14, "rms_fermi_velocity_1e5_m_per_s": 12.0, "resistivity_times_mean_free_path_1e-16_ohm_m2": 9.57, "lowest_plasma_frequency_eV": 6.51, "highest_plasma_frequency_eV": 9.63, "resistivity_times_mean_free_path_along_best_axis_1e-16_ohm_m2": 7.73, "resistivity_times_mean_free_path_along_worst_axis_1e-16_ohm_m2": 13.3}, "ground_state": {"method": "r²SCAN+rVV10", "program": "dft", "energy_above_hull_meV_per_atom": 112, "magnetic_order": "none"}, "notes_on_the_results": {"notes": ["The plasma frequency is 9.63 eV along a, 7.96 along c and 6.51 along b, with a root mean square of 8.14. On their own k-mesh, these sums have 0.55 states per eV and atom at the Fermi level.", "The resistivity times λ is 7.73 × 10⁻¹⁶ Ω m² along a, 9.21 along c and 13.3 along b, with a harmonic mean of 9.57.", "The remaining notes are on the crystal's structure and ground state.", "The crystal's relaxation began in space group P2/m with 4 atoms in the primitive cell, and ended within 0.03 Å of the higher symmetry of space group Pmmm."]}, "run_times": {"this_property": ["r²SCAN+rVV10 single point with band energies (4 atoms, 352 k-points, bands at 170 k-points): 14 s on 4 vCPUs (AMD EPYC).", "r²SCAN+rVV10 single point with band energies, 11 runs (4 atoms, 352 k-points): from 5 s (bands at 320 k-points) to 26 s (bands at 3,115 k-points) on 16 vCPUs (AMD EPYC), summing to 2.2 min.", "BoltzTraP2, band interpolation and Boltzmann transport, 3 runs (4 atoms, 6 bands): from 12 s (446 irreducible k-points) to 15 s (1,184 irreducible k-points) on 4 vCPUs (Intel Xeon), summing to 40 s.", "BoltzTraP2, band interpolation and Boltzmann transport, 2 runs (4 atoms, 6 bands): 39 s (3,347 irreducible k-points) and 4.1 min (9,347 irreducible k-points) on 32 vCPUs (AMD EPYC).", "Together these used 3.2 vCPU-hours."]}}